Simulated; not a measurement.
{"formula": "SmIr4B4", "space_group": "P4_2/n", "property": "plasma frequency and Fermi velocity", "method": {"name": "r²SCAN", "program": "Our DFT code and BoltzTraP2 26.3.1", "known_error": "In our tests on 28 metals, its plasma frequencies missed the measured ones by 13% in the median and were mostly too high, most of all in the magnets Fe and FeSn, at 1.7 and 2.6 times the measured."}, "notes": ["BoltzTraP2 interpolated the bands from 888 irreducible k-points. The sums over the Fermi surface are at 300 K, without spin–orbit coupling. The plasma frequency is Drude's, unscreened. All electrons are taken to have one mean free path λ, which isn't calculated. Correlations that make electrons heavier are left out.", "The remaining notes are on the crystal's structure and ground state.", "Sm is calculated as trivalent, with its 4f electrons held in the core, so their moment and levels are left out. Its PAW file is pslibrary's, regenerated with an added f projector that was set by agreement with VASP.", "The ground state's values with spin–orbit coupling are our DFT code's without it, plus the changes that VASP finds in r²SCAN, since our DFT code can't add it with our PAW files that hold 4f electrons in the core."], "values": {"plasma_frequency_eV": 2.46, "rms_fermi_velocity_1e5_m_per_s": 3.44, "resistivity_times_mean_free_path_1e-16_ohm_m2": 29.9, "lowest_plasma_frequency_eV": 1.69, "highest_plasma_frequency_eV": 3.54, "resistivity_times_mean_free_path_along_best_axis_1e-16_ohm_m2": 16.1, "resistivity_times_mean_free_path_along_worst_axis_1e-16_ohm_m2": 52.4}, "structure": {"origin_choice": 2, "cell": {"a": 7.637, "c": 3.962}, "sites": [["Sm", "2a", 0.25, 0.25, 0.25], ["Ir", "8g", 0.09, 0.6408, 0.1401], ["B", "8g", 0.0282, 0.9076, 0.1416]], "relaxed_in": "r²SCAN", "starting_structure": "a calculated one from the Materials Project"}, "ground_state": {"method": "r²SCAN", "program": "our DFT code", "energy_above_hull_meV_per_atom": 0, "magnetic_order_without_4f_moments": "none"}, "notes_on_the_results": {"notes": ["The plasma frequency is 1.69 eV in the ab plane and 3.54 along c, with a root mean square of 2.46. On their own k-mesh, these sums have 0.25 states per eV and atom at the Fermi level.", "The resistivity times λ is 52.4 × 10⁻¹⁶ Ω m² in the ab plane and 16.1 along c, with a harmonic mean of 29.9."]}, "run_times": {"this_property": ["Our DFT code, r²SCAN single point with band energies, 7 runs (18 atoms, 192 k-points): from 11 s (bands at 50 k-points) to 68 s (bands at 888 k-points) on 16 vCPUs (AMD EPYC), summing to 3.1 min.", "BoltzTraP2, band interpolation and Boltzmann transport, 4 runs (18 atoms, 6 bands): from 3 s (130 irreducible k-points) to 8 s (888 irreducible k-points) on 4 vCPUs (AMD EPYC), summing to 19 s.", "Together these used 51 vCPU-minutes."]}}